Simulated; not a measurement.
{"formula": "Cs2PuI2Cl4", "space_group": "C2/m", "property": "Bader charges", "method": {"name": "r²SCAN+U (U = 1 eV on Pu), with Bader's analysis of the density", "program": "our DFT code", "known_error": "In our tests on over 100 crystals, our DFT code's and VASP's mean charges of an element differed by 0.01 e in the median, and by about 0.3 e at most, in perchlorates, where our DFT code's match a calculation with all the electrons."}, "notes": ["A Bader charge is not an oxidation state: in a salt it's usually smaller, and in an alloy it also counts how the atoms share the space.", "Our own script averages the atoms' charges, and gives any maximum of the density on a bond between two like atoms of a non-metal or metalloid to those atoms.", "The values leave out spin–orbit coupling.", "The remaining notes are on the crystal's structure and ground state.", "r²SCAN+U can choose the wrong magnetic order, or give one to a crystal that really has none."], "caution": "The crystal's structure or ground state is in some doubt; see the notes after the results.", "values": {"mean_charges_e": {"Cs": 0.88, "Pu": 2.14, "I": -0.57, "Cl": -0.69}, "mean_basin_volumes_Å3": {"Cs": 41.2, "Pu": 18.8, "I": 52.9, "Cl": 36.5}}, "structure": {"cell": {"a": 13.492, "b": 7.99, "c": 8.072, "beta": 125.04}, "sites": [["Cs", "4i", 0.2449, 0, 0.718], ["Pu", "2a", 0, 0, 0], ["I", "4i", 0.2716, 0, 0.2339], ["Cl", "8j", 0.022, 0.2261, 0.2511]], "relaxed_in": "r²SCAN+U (U = 1 eV on Pu)", "starting_structure": "a calculated one, made by putting other elements into a structure from the Materials Project or the Crystallography Open Database and relaxing it with the learned potential PET-OMat"}, "ground_state": {"method": "r²SCAN+U", "program": "our DFT code", "energy_above_hull_meV_per_atom": 40, "magnetic_order": "antiferromagnetic"}, "notes_on_the_results": {"notes": ["The remaining notes are on the crystal's structure and ground state.", "The ground state's moments on plutonium are the spins alone, without the orbital moments that spin–orbit coupling brings. The real moments on plutonium, and their order, may be quite different, or they may vanish."]}, "run_times": {"this_property": ["Our DFT code, r²SCAN+U single point with Bader charges (18 atoms, 64 k-points, spin-polarised): 63 s on 16 vCPUs (Intel Xeon)."]}}